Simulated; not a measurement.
{"formula": "CaPdAs", "space_group": "I4_1md", "property": "relaxed structure and formation energy", "method": {"name": "r²SCAN", "program": "dft", "known_error": "On compounds other than oxides and halides in our tests, it missed measured formation enthalpies by 0.06 eV per atom and volumes by 1.6% on average. Its competing phases and elements may have used any of our builds. Put on one zero, their energies agreed within 0.13 meV per atom in nine of ten, but about one magnetic run in fifty ended in another state."}, "notes": ["A learned potential took the relaxation's first steps, and DFT finished it. No distortion of lower symmetry was looked for, except any that an order of spins or orbitals brings, so the crystal may be unstable against one.", "The hull is built from a list of measured and predicted phases of these elements, in the same method. Most of those were relaxed by a learned potential and then loosely by DFT, which in a few left the potential's cell as it was.", "In our tests the cohesive energies of 22 transition metals missed by 0.4 eV per atom on average, and a compound carries its elements' errors in proportion.", "The states at the Fermi level are averaged over about 0.1 eV.", "The formation energy is relative to fcc Ca, fcc Pd (ferromagnetic in r²SCAN, unlike the real metal; the moments lower that metal by about 10 meV per Pd atom) and black As (not its usual form)."], "caution": "Some of these results are doubtful; see the notes after them.", "values": {"formation_energy_eV_per_atom": -1.06, "energy_above_hull_meV_per_atom": 0, "cohesive_energy_eV_per_atom": 4.08, "band_gap_eV": 0.0, "states_at_fermi_level_per_eV_per_atom": 0.32, "unenhanced_sommerfeld_coefficient_mJ_per_K2_per_mol_of_atoms": 0.75, "density_g_per_cm3": 5.74, "volume_Å3_per_atom": 21.36, "magnetic_order": "none", "dimensions_of_bonding": 3, "is_polar": true, "nearest_neighbours_Å": {"Pd–As": 2.44, "Ca–As": 3.16}, "neighbours": {"Ca": "6 As (4 at 3.16 and 2 at 3.27 Å) and 6 Pd (4 at 3.18 and 2 at 3.25 Å) [CaAs₆ trigonal prism]", "Pd": "3 As at 2.44 Å [PdAs₃ trigonal plane]", "As": "3 Pd at 2.44 Å and 6 Ca (4 at 3.16 and 2 at 3.27 Å)"}, "lowest_mixture_of_other_formulas": [{"formula": "Ca5Pd6As6", "space_group": "Pmma", "share_of_atoms": 0.63, "formation_energy_eV_per_atom": -0.997, "structure_is_by_analogy": true}, {"formula": "Ca3PdAs2", "space_group": "Pnma", "share_of_atoms": 0.222, "formation_energy_eV_per_atom": -1.222, "structure_is_from": "Alexandria"}, {"formula": "CaPd2As", "space_group": "Pnma", "share_of_atoms": 0.148, "formation_energy_eV_per_atom": -0.866, "structure_is_from": "Alexandria"}], "energy_above_that_mixture_meV_per_atom": -33}, "structure": {"cell": {"a": 4.138, "c": 14.964}, "sites": [["Ca", "4a", 0, 0, 0], ["Pd", "4a", 0, 0, 0.4173], ["As", "4a", 0, 0, 0.5804]], "relaxed_in": "r²SCAN", "before_relaxation": {"source": "a calculated one from the Open Quantum Materials Database", "space_group": "I4_1md", "cell": {"a": 4.165, "c": 15.004}, "sites": [["Ca", "4a", 0, 0, 0], ["Pd", "4a", 0, 0, 0.4177], ["As", "4a", 0, 0, 0.5811]]}}, "notes_on_the_results": {"notes": ["Through its 6 As, Ca shares faces with 2 Ca, edges with 6 Ca and 6 Pd, and corners with 12 Ca (Ca–As–Ca 135°) and 6 Pd. Through its 3 As, Pd shares edges with 6 Ca, and corners with 6 Ca and 6 Pd (Pd–As–Pd 116 to 122°).", "Another structure of this formula, one built by analogy with a form of BaPdAs, in space group P-6m2, lies 2 meV per atom above the crystal, which counts as a tie, and has nearly the same volume.", "No lower state came from starting with parallel spins."]}, "run_times": {"relaxation_and_ground_state": ["The learned potential PET-MAD, first guess at the structure, which DFT may not use (6 atoms): 11 s on 4 vCPUs (AMD EPYC).", "r²SCAN single point, 5 runs (6 atoms): from 10 s (243 k-points, light settings) to 29 s (800 k-points) on 4 vCPUs (Intel Xeon), summing to 86 s.", "r²SCAN relaxation (6 atoms, 400 k-points, 5 steps): 31 s on 4 vCPUs (Intel Xeon).", "r²SCAN single point with band energies (6 atoms, 400 k-points, bands at 172 k-points): 40 s on 4 vCPUs (Intel Xeon).", "Together these used 11 vCPU-minutes."]}}